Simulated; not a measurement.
{"formula": "YNiSi3", "space_group": "Cmmm", "property": "sound speeds, the Debye temperature, and rough estimates of the thermal conductivity", "method": {"name": "Christoffel's equation for sound, starting from the crystal as relaxed in optB86b-vdW", "program": "VASP 6.6.1", "in_general": "The elastic constants, from strained cells in the ground state's own method, give the speeds and the Debye temperature. Cahill's model gives the conductivity of a glass, and Slack's formula a rough one for the crystal, with no scattering calculated and the anharmonicity guessed from Poisson's ratio. In our test on 51 measured crystals, with r²SCAN's elastic constants, Slack's was typically off by a factor of 2.6, either way. The ground state's own program gives the stresses. Our own scripts fit the elastic constants to them, and apply the published formulas."}, "structure": {"cell": {"a": 3.927, "b": 20.961, "c": 3.944}, "sites": [["Y", "4i", 0, 0.1692, 0], ["Ni", "4j", 0, 0.3898, 0.5], ["Si", "4i", 0, 0.4438, 0], ["Si", "4j", 0, 0.0562, 0.5], ["Si", "4j", 0, 0.2822, 0.5]], "relaxed_in": "optB86b-vdW", "starting_structure": "a calculated one from the Materials Project"}, "values": {"longitudinal_sound_speed_of_a_polycrystal_in_km/s": null, "shear_sound_speed_of_a_polycrystal_in_km/s": null, "Debye_mean_of_the_sound_speeds_in_km/s": null, "highest_sound_speed_in_any_direction_in_km/s": null, "lowest_sound_speed_in_any_direction_in_km/s": null, "acoustic_impedance_of_a_polycrystal_in_MRayl": null, "Debye_temperature_from_the_elastic_constants_in_K": null, "least_lattice_thermal_conductivity_at_300_K_by_Cahill's_model_in_W/(m_K)": null, "lattice_thermal_conductivity_at_300_K_by_Slack's_formula_in_W/(m_K)": null}, "notes_on_the_results": {"notes": ["Sound, from the elastic constants by VASP's optB86b-vdW: not settled, since a strained cell's calculation failed."]}, "run_times": {"this_calculation": ["The learned potential PET-OMat, finite-difference Hessian to precondition DFT's relaxation, 6 runs (10 atoms): 15 s each on 4 vCPUs (AMD EPYC), summing to 90 s.", "VASP, optB86b-vdW relaxation in a fixed cell for the elastic constants, 5 runs (10 atoms, 15×15×15 k-mesh): from 99 min (4 steps) to 4.4 h (12 steps) on 16 vCPUs (AMD EPYC), summing to 16 h.", "VASP, optB86b-vdW relaxation in a fixed cell for the elastic constants, unfinished (10 atoms, 15×15×15 k-mesh): 6.0 h on 16 vCPUs (AMD EPYC).", "Together these used 358 vCPU-hours."]}}